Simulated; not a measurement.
{"series": "The residual resistivity of Rh (fcc) with Ge on sites of Rh", "what_changes": "their number", "about": "These values are gathered from the members' own records, and the series may have further members that aren't given here. A pair of members is compared in the methods that have both. The methods disagree on it if two put it in opposite orders, each by more than any stated margin, and it's otherwise too close to tell if one is within that margin. Signs are counted likewise. A percentage is null where the mean size is within the margin. Agreement between methods doesn't show that they're right.", "quantities": [{"quantity": "the residual resistivity, in µΩ·cm", "methods_and_checks": ["The Kubo–Greenwood formula on plane-wave DFT in VASP, with our own extrapolation from an added scattering rate η to none, in three random supercells of about 200 sites, with their atoms at rest after relaxations by a learned potential and then PBEsol. The cells' scatter leaves a value unsure by several per cent or more, in all the methods alike, so close members' order is unsure. We didn't calculate whether a crystal would hold so much disorder. We compared about 680 of our results with about 3 defects for each 100 sites, in PBEsol, with the dilute limit by another method and program, which they needn't match exactly. In hosts with ample carriers, about 530 defects with no spin gave a median of 0.99 times that limit, with four fifths between 0.78 and 1.22 times, and all between 0.3 and 2.5. Another 70 weak scatterers, whose limit is under 5 µΩ·cm, gave 0.8 to 2.3 times, and 34 that were run with spin 0.2 to 1.9. In semimetals and other hosts with few carriers, 46 gave 0.1 to 3.3 times. That leaves out the cases that we call unresolved and ten whose guests lay in another place, and no larger amount was compared. The functionals share these errors, so their spread is no bound on them. This method narrowly passed its lab check on crystals. r²SCAN (or PBEsol, for three with moments) was off by a factor of 1.32 on average, where our limit for passing is 1.35, against the measured residual resistivities of 21 crystals with 2 to 26% of vacancies or solutes. It gave 0.6 to 1.3 times the measured value, but 3.5 times for one nitride whose perfect crystal is unstable. It put in the right order all ten pairs that differ only in amount, and whose measured values differ by over 20%. None had interstitials or exchanged atoms, and none was of NiAl, TiN, Ru, Mo, Rh or Ir."], "members": [{"member": "2.9 for each 100 of all its sites", "r²SCAN": 10.0, "PBEsol": 10.3, "LDA": 10.3}, {"member": "5.8 for each 100 of all its sites", "r²SCAN": 21.0, "PBEsol": 21.2, "LDA": 21.1}, {"member": "12.0 for each 100 of all its sites", "r²SCAN": 44.4, "PBEsol": 43.7, "LDA": 43.4}], "agreement": {"margin": 2.0, "all methods": {"on_each_member's_sign": {"agree": 3, "disagree": 0}, "on_each_pair's_order": {"agree": 3, "disagree": 0}}, "PBEsol against r²SCAN": {"on_each_member's_sign": {"agree": 3, "disagree": 0}, "on_each_pair's_order": {"agree": 3, "disagree": 0}, "mean_difference": -0.0667, "mean_absolute_difference_as_percent_of_the_mean_size": 1.6, "mean_absolute_difference_in_changes_between_members_as_percent_of_their_mean_size": 2.9}, "LDA against r²SCAN": {"on_each_member's_sign": {"agree": 3, "disagree": 0}, "on_each_pair's_order": {"agree": 3, "disagree": 0}, "mean_difference": -0.2, "mean_absolute_difference_as_percent_of_the_mean_size": 1.9, "mean_absolute_difference_in_changes_between_members_as_percent_of_their_mean_size": 3.8}}}]}